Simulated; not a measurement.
{"series": "A molecule breaks one of a surface atom's bonds (the etchant: HF; the proton's relay: H₂O; the surface: amorphous SiO₂ with 4.1 OH per nm²; the site: 2; the bond: to *O (a back bond); the atom's bonds to the solid: 2)", "what_changes": "the atom's end groups", "about": "These values are gathered from the members' own records, and the series may have further members that aren't given here. A pair of members is compared in the methods that have both. The methods disagree on it if two put it in opposite orders, each by more than any stated margin, and it's otherwise too close to tell if one is within that margin. Signs are counted likewise. A percentage is null where the mean size is within the margin. Agreement between methods doesn't show that they're right.", "quantities": [{"quantity": "the barrier from the lowest earlier minimum on the surface to the saddle, in eV", "methods_and_checks": ["Plane-wave PAW DFT on slabs in the DFT code, with no zero-point terms. A learned potential proposed the structures, r²SCAN+rVV10 converged them, and any other method is a single point on those. Where 17 saddles from the same search were set against experiments, mostly for small molecules on silicon and metals, r²SCAN+rVV10's energy from the gas was off by 0.38 eV on average (70% of their mean size), and too low in 16. Against seven measured activation energies of eliminations from silanes, halodisilanes and germanes in the gas, r²SCAN+rVV10 with zero-point terms was off by 0.18 eV on average (8%), and missed our mark on the changes between like reactions (0.28 eV off, or about 100% of their mean size). On those molecules ωB97M-V (7%) and CCSD(T) (5%) met our marks. The highest step of one atom's removal didn't predict the measured activation energies of eight whole etches of Si and SiO₂, and missed our mark. Three of those, all by halogens or their atoms, had a stage for which no path to a stable product was found, and the other five were off by 0.8 eV on average (about 80%). RPBE has no dispersion term, so can put a state that dispersion binds, as it does a large adsorbed molecule, far too high. The methods' agreement is therefore also counted without it. A value “on a cluster” is a hybrid's on the slab, corrected to the named method on a cluster that is cut from it, and so isn't independent of that hybrid's."], "members": [{"member": "(OH)₂", "note": "Its own record lists a doubt.", "r²SCAN+rVV10": 0.75, "CCSD(T) on a cluster": 0.92, "HSE06-D3(BJ)": 1.0, "rev-vdW-DF2": 0.95, "RPBE": 1.48, "ωB97M-V": 0.82}, {"member": "F(OH)", "note": "Its own record lists a doubt.", "r²SCAN+rVV10": 0.45, "CCSD(T) on a cluster": 0.42, "HSE06-D3(BJ)": 0.43, "rev-vdW-DF2": 0.44, "ωB97M-V": 0.39}, {"member": "F₂", "note": "Its own record lists a doubt.", "r²SCAN+rVV10": 0.62, "CCSD(T) on a cluster": 0.81, "HSE06-D3(BJ)": 0.77, "rev-vdW-DF2": 0.74, "RPBE": 1.04, "ωB97M-V": 0.71}]}, {"quantity": "the largest rise on the whole way from the reactants to the products, any desorption included, in eV", "methods_and_checks": ["Plane-wave PAW DFT on slabs in the DFT code, with no zero-point terms. A learned potential proposed the structures, r²SCAN+rVV10 converged them, and any other method is a single point on those. Where 17 saddles from the same search were set against experiments, mostly for small molecules on silicon and metals, r²SCAN+rVV10's energy from the gas was off by 0.38 eV on average (70% of their mean size), and too low in 16. Against seven measured activation energies of eliminations from silanes, halodisilanes and germanes in the gas, r²SCAN+rVV10 with zero-point terms was off by 0.18 eV on average (8%), and missed our mark on the changes between like reactions (0.28 eV off, or about 100% of their mean size). On those molecules ωB97M-V (7%) and CCSD(T) (5%) met our marks. The highest step of one atom's removal didn't predict the measured activation energies of eight whole etches of Si and SiO₂, and missed our mark. Three of those, all by halogens or their atoms, had a stage for which no path to a stable product was found, and the other five were off by 0.8 eV on average (about 80%). RPBE has no dispersion term, so can put a state that dispersion binds, as it does a large adsorbed molecule, far too high. The methods' agreement is therefore also counted without it. A value “on a cluster” is a hybrid's on the slab, corrected to the named method on a cluster that is cut from it, and so isn't independent of that hybrid's."], "members": [{"member": "(OH)₂", "note": "Its own record lists a doubt. It includes the relay's own desorption. In r²SCAN+rVV10 its surface after the step lies 0.25 eV above the lowest product found, so a better way to the gas may need up to that much less.", "r²SCAN+rVV10": 0.83, "CCSD(T) on a cluster": 0.92, "HSE06-D3(BJ)": 1.0, "rev-vdW-DF2": 0.95, "RPBE": 1.48, "ωB97M-V": 0.82}, {"member": "F(OH)", "note": "Its own record lists a doubt. It includes the relay's own desorption. In r²SCAN+rVV10 its surface after the step lies 0.31 eV above the lowest product found, so a better way to the gas may need up to that much less.", "r²SCAN+rVV10": 0.99, "CCSD(T) on a cluster": 0.78, "HSE06-D3(BJ)": 0.89, "rev-vdW-DF2": 0.9, "ωB97M-V": 0.82}, {"member": "F₂", "note": "Its own record lists a doubt. It includes the relay's own desorption. In r²SCAN+rVV10 its surface after the step lies 0.16 eV above the lowest product found, so a better way to the gas may need up to that much less.", "r²SCAN+rVV10": 0.99, "CCSD(T) on a cluster": 0.82, "HSE06-D3(BJ)": 0.9, "rev-vdW-DF2": 0.93, "RPBE": 1.04, "ωB97M-V": 0.83}]}, {"quantity": "the saddle's energy from the gas, in eV", "methods_and_checks": ["Plane-wave PAW DFT on slabs in the DFT code, with no zero-point terms. A learned potential proposed the structures, r²SCAN+rVV10 converged them, and any other method is a single point on those. Where 17 saddles from the same search were set against experiments, mostly for small molecules on silicon and metals, r²SCAN+rVV10's energy from the gas was off by 0.38 eV on average (70% of their mean size), and too low in 16. Against seven measured activation energies of eliminations from silanes, halodisilanes and germanes in the gas, r²SCAN+rVV10 with zero-point terms was off by 0.18 eV on average (8%), and missed our mark on the changes between like reactions (0.28 eV off, or about 100% of their mean size). On those molecules ωB97M-V (7%) and CCSD(T) (5%) met our marks. The highest step of one atom's removal didn't predict the measured activation energies of eight whole etches of Si and SiO₂, and missed our mark. Three of those, all by halogens or their atoms, had a stage for which no path to a stable product was found, and the other five were off by 0.8 eV on average (about 80%). RPBE has no dispersion term, so can put a state that dispersion binds, as it does a large adsorbed molecule, far too high. The methods' agreement is therefore also counted without it. A value “on a cluster” is a hybrid's on the slab, corrected to the named method on a cluster that is cut from it, and so isn't independent of that hybrid's."], "members": [{"member": "(OH)₂", "note": "Its own record lists a doubt.", "r²SCAN+rVV10": -0.66, "CCSD(T) on a cluster": -0.31, "HSE06-D3(BJ)": -0.35, "rev-vdW-DF2": -0.42, "RPBE": 0.63, "ωB97M-V": -0.46}, {"member": "F(OH)", "note": "Its own record lists a doubt.", "r²SCAN+rVV10": -0.96, "CCSD(T) on a cluster": -0.7, "HSE06-D3(BJ)": -0.73, "rev-vdW-DF2": -0.75, "RPBE": 0.23, "ωB97M-V": -0.82}, {"member": "F₂", "note": "Its own record lists a doubt.", "r²SCAN+rVV10": -0.67, "CCSD(T) on a cluster": -0.32, "HSE06-D3(BJ)": -0.44, "rev-vdW-DF2": -0.48, "RPBE": 0.39, "ωB97M-V": -0.45}], "agreement": {"margin": 0.03, "all methods but CCSD(T) on a cluster and RPBE": {"on_each_member's_sign": {"agree": 3, "disagree": 0}, "on_each_pair's_order": {"agree": 2, "disagree": 0, "too_close_to_tell": 1}}, "all methods": {"on_each_member's_sign": {"agree": 0, "disagree": 3}, "on_each_pair's_order": {"agree": 2, "disagree": 0, "too_close_to_tell": 1}}, "HSE06-D3(BJ) against r²SCAN+rVV10": {"on_each_member's_sign": {"agree": 3, "disagree": 0}, "on_each_pair's_order": {"agree": 2, "disagree": 0, "too_close_to_tell": 1}, "mean_difference": 0.257, "mean_absolute_difference_as_percent_of_the_mean_size": 33.6, "mean_absolute_difference_in_changes_between_members_as_percent_of_their_mean_size": 26.7}, "rev-vdW-DF2 against r²SCAN+rVV10": {"on_each_member's_sign": {"agree": 3, "disagree": 0}, "on_each_pair's_order": {"agree": 2, "disagree": 0, "too_close_to_tell": 1}, "mean_difference": 0.213, "mean_absolute_difference_as_percent_of_the_mean_size": 27.9, "mean_absolute_difference_in_changes_between_members_as_percent_of_their_mean_size": 16.7}, "ωB97M-V against r²SCAN+rVV10": {"on_each_member's_sign": {"agree": 3, "disagree": 0}, "on_each_pair's_order": {"agree": 2, "disagree": 0, "too_close_to_tell": 1}, "mean_difference": 0.187, "mean_absolute_difference_as_percent_of_the_mean_size": 24.5, "mean_absolute_difference_in_changes_between_members_as_percent_of_their_mean_size": 26.7}, "CCSD(T) on a cluster against r²SCAN+rVV10": {"on_each_member's_sign": {"agree": 3, "disagree": 0}, "on_each_pair's_order": {"agree": 2, "disagree": 0, "too_close_to_tell": 1}, "mean_difference": 0.32, "mean_absolute_difference_as_percent_of_the_mean_size": 41.9, "mean_absolute_difference_in_changes_between_members_as_percent_of_their_mean_size": 30.0}, "RPBE against r²SCAN+rVV10": {"on_each_member's_sign": {"agree": 0, "disagree": 3}, "on_each_pair's_order": {"agree": 2, "disagree": 0, "too_close_to_tell": 1}, "mean_difference": 1.18, "mean_absolute_difference_as_percent_of_the_mean_size": 154.6, "mean_absolute_difference_in_changes_between_members_as_percent_of_their_mean_size": 76.7}}}, {"quantity": "the adsorption energy, in eV", "methods_and_checks": ["Plane-wave PAW DFT on slabs in the DFT code, with no zero-point terms. A learned potential proposed the structures, r²SCAN+rVV10 converged them, and any other method is a single point on those. Where 17 saddles from the same search were set against experiments, mostly for small molecules on silicon and metals, r²SCAN+rVV10's energy from the gas was off by 0.38 eV on average (70% of their mean size), and too low in 16. Against seven measured activation energies of eliminations from silanes, halodisilanes and germanes in the gas, r²SCAN+rVV10 with zero-point terms was off by 0.18 eV on average (8%), and missed our mark on the changes between like reactions (0.28 eV off, or about 100% of their mean size). On those molecules ωB97M-V (7%) and CCSD(T) (5%) met our marks. The highest step of one atom's removal didn't predict the measured activation energies of eight whole etches of Si and SiO₂, and missed our mark. Three of those, all by halogens or their atoms, had a stage for which no path to a stable product was found, and the other five were off by 0.8 eV on average (about 80%). RPBE has no dispersion term, so can put a state that dispersion binds, as it does a large adsorbed molecule, far too high. The methods' agreement is therefore also counted without it. A value “on a cluster” is a hybrid's on the slab, corrected to the named method on a cluster that is cut from it, and so isn't independent of that hybrid's."], "members": [{"member": "(OH)₂", "note": "Its own record lists a doubt.", "r²SCAN+rVV10": -1.41, "CCSD(T) on a cluster": -1.23, "HSE06-D3(BJ)": -1.35, "rev-vdW-DF2": -1.37, "RPBE": -0.85, "ωB97M-V": -1.28}, {"member": "F(OH)", "note": "Its own record lists a doubt.", "r²SCAN+rVV10": -1.37, "CCSD(T) on a cluster": -1.12, "HSE06-D3(BJ)": -1.16, "rev-vdW-DF2": -1.18, "ωB97M-V": -1.2}, {"member": "F₂", "note": "Its own record lists a doubt.", "r²SCAN+rVV10": -1.29, "CCSD(T) on a cluster": -1.13, "HSE06-D3(BJ)": -1.21, "rev-vdW-DF2": -1.22, "RPBE": -0.65, "ωB97M-V": -1.16}]}, {"quantity": "the reaction energy, in eV", "methods_and_checks": ["Plane-wave PAW DFT on slabs in the DFT code, with no zero-point terms. A learned potential proposed the structures, r²SCAN+rVV10 converged them, and any other method is a single point on those. Where 17 saddles from the same search were set against experiments, mostly for small molecules on silicon and metals, r²SCAN+rVV10's energy from the gas was off by 0.38 eV on average (70% of their mean size), and too low in 16. Against seven measured activation energies of eliminations from silanes, halodisilanes and germanes in the gas, r²SCAN+rVV10 with zero-point terms was off by 0.18 eV on average (8%), and missed our mark on the changes between like reactions (0.28 eV off, or about 100% of their mean size). On those molecules ωB97M-V (7%) and CCSD(T) (5%) met our marks. The highest step of one atom's removal didn't predict the measured activation energies of eight whole etches of Si and SiO₂, and missed our mark. Three of those, all by halogens or their atoms, had a stage for which no path to a stable product was found, and the other five were off by 0.8 eV on average (about 80%). RPBE has no dispersion term, so can put a state that dispersion binds, as it does a large adsorbed molecule, far too high. The methods' agreement is therefore also counted without it. A value “on a cluster” is a hybrid's on the slab, corrected to the named method on a cluster that is cut from it, and so isn't independent of that hybrid's."], "members": [{"member": "(OH)₂", "note": "Its own record lists a doubt. It's to the lowest product found, which is at another bond or site than the path. The path's own is -0.58 eV in r²SCAN+rVV10.", "r²SCAN+rVV10": -0.83, "CCSD(T) on a cluster": -0.75, "HSE06-D3(BJ)": -0.73, "rev-vdW-DF2": -0.81, "RPBE": -0.79, "ωB97M-V": -0.76}, {"member": "F(OH)", "note": "Its own record lists a doubt. It's to the lowest product found, which is at another bond or site than the path. The path's own is -0.42 eV in r²SCAN+rVV10.", "r²SCAN+rVV10": -0.73, "CCSD(T) on a cluster": -0.65, "HSE06-D3(BJ)": -0.62, "rev-vdW-DF2": -0.69, "RPBE": -0.55, "ωB97M-V": -0.69}, {"member": "F₂", "note": "Its own record lists a doubt. It's to the lowest product found, which is at another bond or site than the path. The path's own is -0.37 eV in r²SCAN+rVV10.", "r²SCAN+rVV10": -0.53, "CCSD(T) on a cluster": -0.45, "HSE06-D3(BJ)": -0.48, "rev-vdW-DF2": -0.53, "RPBE": -0.57, "ωB97M-V": -0.48}], "agreement": {"margin": 0.03, "all methods but CCSD(T) on a cluster and RPBE": {"on_each_member's_sign": {"agree": 3, "disagree": 0}, "on_each_pair's_order": {"agree": 3, "disagree": 0}}, "all methods": {"on_each_member's_sign": {"agree": 3, "disagree": 0}, "on_each_pair's_order": {"agree": 2, "disagree": 0, "too_close_to_tell": 1}}, "HSE06-D3(BJ) against r²SCAN+rVV10": {"on_each_member's_sign": {"agree": 3, "disagree": 0}, "on_each_pair's_order": {"agree": 3, "disagree": 0}, "mean_difference": 0.0867, "mean_absolute_difference_as_percent_of_the_mean_size": 12.4, "mean_absolute_difference_in_changes_between_members_as_percent_of_their_mean_size": 20.0}, "rev-vdW-DF2 against r²SCAN+rVV10": {"on_each_member's_sign": {"agree": 3, "disagree": 0}, "on_each_pair's_order": {"agree": 3, "disagree": 0}, "mean_difference": 0.02, "mean_absolute_difference_as_percent_of_the_mean_size": 2.9, "mean_absolute_difference_in_changes_between_members_as_percent_of_their_mean_size": 13.3}, "ωB97M-V against r²SCAN+rVV10": {"on_each_member's_sign": {"agree": 3, "disagree": 0}, "on_each_pair's_order": {"agree": 3, "disagree": 0}, "mean_difference": 0.0533, "mean_absolute_difference_as_percent_of_the_mean_size": 7.7, "mean_absolute_difference_in_changes_between_members_as_percent_of_their_mean_size": 10.0}, "CCSD(T) on a cluster against r²SCAN+rVV10": {"on_each_member's_sign": {"agree": 3, "disagree": 0}, "on_each_pair's_order": {"agree": 3, "disagree": 0}, "mean_difference": 0.08, "mean_absolute_difference_as_percent_of_the_mean_size": 11.5, "mean_absolute_difference_in_changes_between_members_as_percent_of_their_mean_size": 0.0}, "RPBE against r²SCAN+rVV10": {"on_each_member's_sign": {"agree": 3, "disagree": 0}, "on_each_pair's_order": {"agree": 2, "disagree": 0, "too_close_to_tell": 1}, "mean_difference": 0.06, "mean_absolute_difference_as_percent_of_the_mean_size": 12.4, "mean_absolute_difference_in_changes_between_members_as_percent_of_their_mean_size": 73.3}}}]}